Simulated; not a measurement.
{"formula": "AgMg2InS4", "space_group": "I-42m", "property": "refractive index and optical absorption", "method": {"name": "r²SCAN by independent particles, moved to HSE06's gap, without excitons, local fields, phonons or spin–orbit coupling", "program": "dft", "known_error": "In our tests on 54 crystals with direct gaps over 1.2 eV, it missed the refractive index measured below the gap by 3% on average, while Abbe numbers were about a quarter too high, and absorption near the edge was often only half the measured."}, "notes": ["The onsets share the error of HSE06's gap. In our tests on 80 compounds of Cu or Ag, HSE06 missed the measured gap by 0.35 eV on average, and was usually too narrow.", "The remaining notes are on the crystal's structure and ground state.", "r²SCAN puts Cu's and Ag's filled d levels too high, so such a compound's gap is typically 0.6 to 1.1 eV too narrow, and can close."], "structure": {"cell": {"a": 5.796, "c": 11.246}, "sites": [["Ag", "2a", 0, 0, 0], ["Mg", "4d", 0, 0.5, 0.25], ["In", "2b", 0, 0, 0.5], ["S", "8i", 0.2429, 0.2429, 0.3698]], "relaxed_in": "r²SCAN", "starting_structure": "a calculated one from the Alexandria database"}, "values": {"refractive_index_at_long_wavelengths": 2.18, "electronic_permittivity": 4.75, "refractive_index_at_589_nm": 2.29, "refractive_index_at_589_nm_by_polarisation": {"across c": 2.3, "along c": 2.27}, "birefringence_at_long_wavelengths": 0.014, "birefringence_at_589_nm": 0.024, "abbe_number": 12, "onset_of_direct_absorption_at_1_per_μm_eV": 2.85, "onset_above_band_gap_eV": 0.03, "onset_of_direct_absorption_at_10_per_μm_eV": 3.9, "direct_absorption_at_589_nm_per_μm": 0, "efficiency_of_an_ideal_solar_cell_0.5_μm_thick_by_direct_absorption_percent": 6.2}, "ground_state": {"method": "r²SCAN", "program": "dft", "energy_above_hull_meV_per_atom": 15, "magnetic_order": "none"}, "notes_on_the_results": {"notes": ["Every transition is moved up by 0.60 eV, which makes the least direct gap 2.82 eV, as in HSE06. That is also its band gap.", "The transition across r²SCAN's least direct gap, at Γ, is allowed: its Kane energy 2|p|²/m is 4.3 eV, as a mean over polarisations (6.5 across c and 0.00 along c). That is summed over the 2 transitions within about 0.03 eV of the lowest. Another strong transition lies only 0.11 eV higher, and isn't counted.", "Some polarisation reaches 1 per μm at 2.83 eV, and at 2.94 eV all of them do, a spread of 0.11 eV. By axis, it is first reached at 2.83 eV across c and 2.94 eV along c.", "Up to 10 eV, the mean ε₂, smoothed, has peaks of 3.9 at 4.3 eV, 6.1 at 5.9 eV and 7.9 at 8.1 eV.", "Sunlight (AM1.5G) offers 3.0 mA/cm² above the band gap of 2.82 eV, of which a film 500 nm thick on a mirror, with no reflection at its front, absorbs 2.7. With only the radiative loss of a perfect absorber with that gap, a film's efficiency would be 6.2%."]}, "run_times": {"this_property": ["HSE06 single point (8 atoms, 75 k-points): 31 s on 16 vCPUs (AMD EPYC).", "r²SCAN single point with independent-particle optics, 2 runs (8 atoms, 5×5×5 k-mesh): 8 s (1 k-point for the optics, 15 empty bands) and 65 s (36 empty bands) on 4 vCPUs (AMD EPYC).", "Together these used 13 vCPU-minutes."]}}